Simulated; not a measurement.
{"material": "amorphous SiO₂/largely crystalline HfO₂ with an oxide layer of 50% Ba and 50% Te", "family": "dipole layers between amorphous silica and largely crystalline hafnia", "design": {"dopant": "Te", "codopant": "Ba", "share": 50}, "added_cations_1e14_per_cm2": {"Ba": 3.63, "Te": 3.63}, "method": "Learned potentials made this structure. NEP89 quenched the two films, and PET-MAD relaxed them, and then, with every mass set to 25 u, melted the middle of the stack at 5000 K, held it at 3200 K for 4.5 ps, cooled it to 1400 K in 9 ps and then to 100 K, and relaxed it. r²SCAN at 500 eV (PAW, Γ point, dipole correction) then relaxed it for up to 12 steps, towards 0.12 eV/Å. Atoms tagged 0 stayed where the potentials put them, and those tagged 2 moved as one body. The undoped stacks' and crystalline oxides' values were calculated beforehand in the DFT code, with the same PAW files. A threshold shift is the vacuum step of a blank, which is the same stack with a layer of HfO₂, less this stack's.", "check_against_measurements": "This method missed its check: for six elements, differences between mean shifts were 0.32 V off, where 0.25 was allowed and predicting no change gives 0.44. That supports a large change's direction, and not its size. The other quantities are unchecked. No measured shift was compared for Ba. No measured shift was compared for Te.", "limits": "There is no silicon channel, gate metal or fixed charge, and the layer was put at the interface by hand. The potentials have no explicit long-range electrostatics. PET-MAD's energies favour large dipoles more than r²SCAN's do, so it probably exaggerates differences between layers. The slab's free faces can set its gap. The melt's height is fixed by an assumed volume for each oxide, which the added thickness mostly repeats.", "note": "This is one small glass. Its step scatters from glass to glass by 0.6 to 1.2 V, depending on the layer, so only the mean of many is a prediction. A state's shares are as the DFT code divides it among the atoms, and another division would give other shares.", "zero_of_the_shifts": "The blank only adds HfO₂ to HfO₂, which should shift nothing, yet its vacuum step lies 0.26 ± 0.05 V from that of the stack with no layer, for an unknown cause. So the zero of these shifts is unsure by about that much, and those from the blank were mostly more negative than the measured ones.", "threshold_shift_of_all_cells_V": {"mean": -1.042, "standard_error": 0.08, "cells": 127, "mean_from_the_stack_with_no_layer": -0.766}, "r2SCAN": {"vacuum_step_hafnia_less_silica_eV": -1.328, "slab_gap_eV": 3.482, "highest_filled_state_shares": {"O": 0.93, "Si": 0.04, "Hf": 0.0, "Te": 0.01, "Ba": 0.01}, "lowest_empty_state_shares": {"O": 0.42, "Si": 0.01, "Hf": 0.05, "Te": 0.51, "Ba": 0.02}, "threshold_shift_V": 0.062, "largest_force_left_eV_per_angstrom": 0.091, "dopants": {"Ba": {"effective_coordination_number": 6.26, "oxygen_bond_angstrom": 2.73, "share_of_its_oxygens_on_Si": 0.5, "share_of_its_oxygens_on_Hf": 0.45}, "Te": {"effective_coordination_number": 3.04, "oxygen_bond_angstrom": 1.901, "share_of_its_oxygens_on_Si": 0.17, "share_of_its_oxygens_on_Hf": 0.5}}, "Si_O_Si_bridges": 43, "oxygens_on_one_Si": 10, "O_O_bonds": 0}, "structure_from_the_learned_potentials": {"cell_angstrom": [10.5, 10.5, 30.0], "elements": "O O Si O O O O O O Si Si O Si Si Si O O O Si O O O Si O O O Si Si O O Si O O O Si O Si O O Si O O O O O Si O Si O Si Si O O Si Si Si O O O O O Si O O O O Si Si O O O O Hf O O Hf Hf O O Hf O O O Hf O O O O O O O O O Hf O O O Hf Hf O O Hf O Hf O O Hf O Hf O Hf O O O Hf O Hf Hf O O O O O Hf Hf O Hf Hf Hf Hf O O O O O O Hf O O O O Hf O O Te O Ba O Ba Te O O Te Ba O O O O O Ba O O Te O", "tags": "01111011100000101111101111100001011011100010001001100011011011101101010121122121111122211211222211222111122221212111122222112112111111221122222211111111111111111111", "positions_angstrom": [[4.499, 5.243, 8.124], [1.962, 2.904, 9.862], [4.592, 3.252, 11.819], [3.409, 9.353, 12.36], [3.312, 6.882, 13.006], [5.368, 9.921, 7.954], [4.462, 8.447, 14.611], [10.085, 0.102, 9.997], [1.422, 8.652, 10.743], [0.792, 3.009, 8.774], [7.914, 2.068, 6.5], [8.447, 5.785, 8.633], [2.76, 0.124, 5.76], [0.438, 2.083, 5.99], [8.844, 6.798, 9.834], [2.792, 8.955, 5.346], [8.928, 3.811, 17.252], [9.854, 7.985, 9.41], [0.52, 8.048, 17.2], [9.45, 5.935, 11.091], [9.044, 6.179, 13.798], [0.823, 3.657, 5.605], [6.41, 6.852, 11.272], [6.101, 0.982, 9.981], [9.732, 8.898, 11.995], [8.296, 1.495, 11.372], [1.972, 1.99, 11.196], [3.788, 9.513, 8.147], [1.086, 4.467, 8.056], [6.609, 2.054, 5.495], [2.963, 7.455, 6.177], [7.553, 7.595, 10.42], [4.731, 3.863, 5.87], [5.919, 2.45, 12.179], [4.352, 5.181, 9.726], [4.02, 1.155, 5.341], [2.96, 5.432, 12.254], [7.064, 5.634, 12.122], [5.669, 7.864, 12.277], [8.201, 5.135, 7.176], [9.337, 1.757, 5.747], [6.716, 5.608, 6.607], [2.329, 0.546, 10.648], [8.079, 3.522, 7.204], [2.84, 0.066, 7.379], [6.01, 0.874, 8.369], [4.726, 3.687, 10.249], [5.057, 2.26, 6.027], [9.622, 5.495, 6.406], [9.741, 1.554, 10.674], [6.67, 1.148, 11.516], [3.342, 8.028, 7.654], [1.396, 0.926, 5.299], [5.08, 5.308, 6.595], [2.745, 9.548, 10.893], [8.643, 5.43, 12.43], [7.493, 1.018, 7.69], [9.047, 3.856, 12.708], [4.312, 4.594, 12.692], [1.676, 6.366, 6.194], [3.017, 5.592, 10.602], [4.292, 8.164, 13.002], [9.89, 2.753, 9.586], [4.261, 6.503, 5.796], [3.793, 9.263, 9.741], [0.5, 7.63, 18.839], [0.707, 5.04, 6.543], [10.336, 9.076, 10.538], [0.707, 1.94, 7.572], [0.447, 1.847, 11.792], [5.08, 1.998, 7.64], [6.556, 10.482, 12.573], [9.156, 4.76, 23.162], [5.656, 7.568, 20.743], [5.66, 10.267, 20.973], [3.905, 2.173, 24.267], [7.405, 2.174, 24.269], [0.408, 5.021, 19.079], [5.654, 6.122, 24.642], [2.225, 9.032, 19.322], [9.083, 10.29, 20.993], [3.883, 7.709, 18.949], [2.139, 7.571, 20.786], [9.085, 9.062, 19.247], [0.401, 8.896, 22.886], [9.157, 3.317, 24.691], [3.904, 8.895, 22.882], [9.578, 1.965, 14.822], [7.257, 8.666, 15.049], [3.909, 6.174, 22.683], [7.385, 10.272, 19.007], [9.553, 8.77, 17.175], [7.399, 8.894, 22.884], [9.149, 10.008, 23.169], [7.403, 6.175, 22.683], [9.15, 0.874, 24.641], [2.147, 5.037, 21.001], [0.414, 6.402, 20.574], [5.652, 10.012, 23.172], [7.409, 3.645, 22.875], [2.154, 3.315, 24.685], [0.398, 1.149, 20.559], [5.62, 2.331, 20.695], [5.69, 3.866, 19.312], [3.908, 10.265, 19.051], [0.405, 6.176, 22.682], [5.657, 4.762, 23.16], [5.653, 0.877, 24.648], [0.401, 7.419, 24.272], [7.407, 7.759, 18.908], [3.903, 7.42, 24.272], [2.226, 2.303, 20.718], [9.149, 8.563, 24.696], [3.89, 5.014, 19.06], [9.206, 3.755, 19.336], [9.205, 7.591, 20.69], [7.434, 6.471, 20.576], [0.403, 2.172, 24.265], [2.152, 6.12, 24.638], [3.907, 3.644, 22.873], [2.153, 0.873, 24.639], [0.401, 0.925, 22.682], [9.209, 5.052, 21.028], [7.372, 1.139, 20.526], [7.399, 7.419, 24.273], [1.554, 5.06, 12.844], [2.058, 3.786, 19.319], [2.152, 10.007, 23.166], [5.653, 8.961, 19.233], [3.899, 6.42, 20.572], [3.944, 2.422, 18.779], [7.343, 2.524, 18.857], [0.409, 10.189, 19.188], [2.4, 3.698, 17.136], [3.91, 0.925, 22.684], [2.152, 8.563, 24.694], [3.927, 1.119, 20.573], [2.203, 10.298, 21.026], [7.4, 0.925, 22.685], [0.405, 3.645, 22.871], [5.65, 8.566, 24.701], [2.156, 4.759, 23.16], [9.153, 6.122, 24.64], [5.655, 3.319, 24.686], [9.655, 3.777, 14.544], [4.558, 1.93, 15.946], [8.765, 10.351, 13.707], [9.092, 2.284, 20.745], [8.062, 6.545, 16.386], [3.11, 1.915, 17.036], [5.418, 6.282, 10.181], [1.926, 8.868, 17.227], [7.333, 2.922, 16.652], [3.384, 6.338, 16.655], [7.443, 5.045, 19.192], [6.001, 4.167, 17.182], [5.628, 5.055, 21.007], [5.455, 8.747, 17.102], [0.412, 2.526, 19.023], [0.717, 7.376, 13.476], [3.204, 2.421, 12.122], [0.631, 6.859, 16.139], [5.753, 9.63, 15.481], [7.735, 4.046, 15.045]]}, "structure_after_r2SCAN": {"cell_angstrom": [10.5, 10.5, 30.0], "elements": "O O Si O O O O O O Si Si O Si Si Si O O O Si O O O Si O O O Si Si O O Si O O O Si O Si O O Si O O O O O Si O Si O Si Si O O Si Si Si O O O O O Si O O O O Si Si O O O O Hf O O Hf Hf O O Hf O O O Hf O O O O O O O O O Hf O O O Hf Hf O O Hf O Hf O O Hf O Hf O Hf O O O Hf O Hf Hf O O O O O Hf Hf O Hf Hf Hf Hf O O O O O O Hf O O O O Hf O O Te O Ba O Ba Te O O Te Ba O O O O O Ba O O Te O", "tags": "01111011100000101111101111100001011011100010001001100011011011101101010121122121111122211211222211222111122221212111122222112112111111221122222211111111111111111111", "positions_angstrom": [[4.499, 5.243, 8.124], [1.974, 2.901, 9.845], [4.602, 3.307, 11.81], [3.494, 9.416, 12.353], [3.3, 6.95, 12.903], [5.368, 9.921, 7.954], [4.48, 8.452, 14.608], [10.104, 0.132, 10.017], [1.414, 8.702, 10.834], [0.792, 3.009, 8.774], [7.914, 2.068, 6.5], [8.447, 5.785, 8.633], [2.76, 0.124, 5.76], [0.438, 2.083, 5.99], [8.842, 6.83, 9.809], [2.792, 8.955, 5.346], [8.935, 4.035, 17.277], [9.863, 8.023, 9.42], [0.516, 8.38, 17.196], [9.455, 5.99, 11.076], [8.982, 6.254, 13.756], [0.823, 3.657, 5.605], [6.388, 6.882, 11.231], [6.099, 1.002, 9.981], [9.679, 8.927, 12.001], [8.3, 1.527, 11.373], [1.985, 2.026, 11.202], [3.788, 9.513, 8.147], [1.086, 4.467, 8.056], [6.609, 2.054, 5.495], [2.963, 7.455, 6.177], [7.521, 7.61, 10.351], [4.731, 3.863, 5.87], [5.932, 2.507, 12.162], [4.312, 5.222, 9.719], [4.02, 1.155, 5.341], [2.937, 5.468, 12.229], [7.05, 5.611, 11.995], [5.739, 7.866, 12.333], [8.201, 5.135, 7.176], [9.337, 1.757, 5.747], [6.716, 5.608, 6.607], [2.357, 0.579, 10.683], [8.079, 3.522, 7.204], [2.84, 0.066, 7.379], [6.01, 0.874, 8.369], [4.75, 3.749, 10.247], [5.057, 2.26, 6.027], [9.622, 5.495, 6.406], [9.75, 1.584, 10.687], [6.671, 1.191, 11.513], [3.342, 8.028, 7.654], [1.396, 0.926, 5.299], [5.08, 5.308, 6.595], [2.76, 9.58, 10.915], [8.617, 5.48, 12.39], [7.493, 1.018, 7.69], [9.032, 3.916, 12.706], [4.306, 4.654, 12.667], [1.676, 6.366, 6.194], [2.947, 5.561, 10.573], [4.326, 8.185, 12.985], [9.894, 2.774, 9.591], [4.261, 6.503, 5.796], [3.768, 9.265, 9.739], [0.51, 7.928, 18.823], [0.707, 5.04, 6.543], [10.326, 9.107, 10.565], [0.707, 1.94, 7.572], [0.459, 1.886, 11.8], [5.08, 1.998, 7.64], [6.549, 10.541, 12.585], [9.179, 5.091, 23.175], [5.673, 7.89, 20.749], [5.677, 10.586, 20.984], [3.927, 2.504, 24.28], [7.427, 2.505, 24.282], [0.436, 5.326, 19.086], [5.676, 6.454, 24.656], [2.236, 9.343, 19.332], [9.098, 10.611, 20.998], [3.882, 8.012, 18.977], [2.138, 7.895, 20.8], [9.086, 9.381, 19.243], [0.423, 9.228, 22.899], [9.18, 3.649, 24.704], [3.927, 9.227, 22.896], [9.497, 2.08, 14.841], [7.226, 8.859, 15.138], [3.931, 6.505, 22.697], [7.387, 10.586, 19.016], [9.562, 9.117, 17.181], [7.421, 9.226, 22.898], [9.172, 10.34, 23.182], [7.425, 6.507, 22.697], [9.172, 1.205, 24.655], [2.17, 5.358, 21.01], [0.427, 6.72, 20.579], [5.675, 10.343, 23.185], [7.432, 3.977, 22.889], [2.176, 3.646, 24.698], [0.422, 1.457, 20.573], [5.633, 2.655, 20.727], [5.718, 4.178, 19.342], [3.922, 10.571, 19.064], [0.427, 6.508, 22.696], [5.68, 5.093, 23.174], [5.676, 1.208, 24.661], [0.424, 7.75, 24.285], [7.418, 8.066, 18.906], [3.926, 7.751, 24.285], [2.26, 2.63, 20.739], [9.171, 8.895, 24.71], [3.92, 5.314, 19.09], [9.236, 4.053, 19.358], [9.226, 7.915, 20.689], [7.455, 6.79, 20.584], [0.425, 2.504, 24.279], [2.175, 6.451, 24.652], [3.929, 3.975, 22.887], [2.175, 1.205, 24.652], [0.423, 1.256, 22.696], [9.233, 5.374, 21.039], [7.389, 1.448, 20.545], [7.422, 7.751, 24.286], [1.55, 5.105, 12.865], [2.086, 4.091, 19.337], [2.175, 10.338, 23.18], [5.666, 9.267, 19.239], [3.912, 6.734, 20.591], [3.97, 2.709, 18.787], [7.365, 2.824, 18.908], [0.426, 10.494, 19.211], [2.462, 3.996, 17.15], [3.933, 1.256, 22.698], [2.175, 8.894, 24.708], [3.949, 1.428, 20.587], [2.223, 10.621, 21.035], [7.423, 1.257, 22.699], [0.427, 3.976, 22.885], [5.672, 8.898, 24.714], [2.179, 5.09, 23.174], [9.176, 6.453, 24.654], [5.678, 3.651, 24.7], [9.614, 3.875, 14.535], [4.655, 2.228, 16.002], [8.767, 10.43, 13.732], [9.118, 2.603, 20.769], [8.164, 6.744, 16.419], [3.176, 2.228, 17.036], [5.288, 6.4, 10.203], [1.938, 9.172, 17.226], [7.33, 3.147, 16.712], [3.349, 6.668, 16.724], [7.476, 5.355, 19.206], [6.041, 4.43, 17.219], [5.66, 5.384, 21.02], [5.379, 9.028, 17.109], [0.444, 2.826, 19.042], [0.695, 7.422, 13.456], [3.21, 2.481, 12.126], [0.584, 7.182, 16.136], [5.672, 9.773, 15.432], [7.735, 4.198, 15.07]]}, "run_times": ["melt and quench of 2 cells with the learned potential PET-MAD, 64 runs (164 atoms): 2,436 to 5,922 s each on 4 vCPUs (AMD EPYC, Intel Xeon).", "r²SCAN relaxation, 127 runs (164 atoms): 134 to 1,048 s each on 16 vCPUs (AMD EPYC, Intel Xeon).", "HSE06 single point, 4 runs (164 atoms): 400 to 877 s each on 16 vCPUs (AMD EPYC, Intel Xeon)."]}